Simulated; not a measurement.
{"formula": "Sr11Cd6Sb12", "space_group": "C2/m", "property": "Mössbauer parameters", "of": {"nucleus": "121Sb"}, "method": {"name": "r²SCAN+rVV10", "program": "dft", "known_error": "In our tests its isomer shifts missed 16 measured ones by 0.5 mm/s on average, and its quadrupole couplings missed 83 measured ones of various elements, three of them Sb's, by 10% in the median."}, "notes": ["The parameters are for atoms at rest. Velocities are for the γ ray of 37.13 keV. The coupling is eQVzz, for the ground level's tabulated quadrupole moment Q of −543 mb (Stone, IAEA, INDC(NDS)-0833, 2021). A site's number counts its element's sites in the structure's order.", "The isomer shift is against InSb, from the density at the nucleus by a straight line that is fitted to the measured shifts of 16 sites. In our tests that line put InSb itself at +0.47 mm/s, and not at zero. How well it ranks similar crystals hasn't been tested.", "Spin–orbit coupling is left out, which can move the gradients at and beside Sb. In our tests it moved some heavy elements' by next to nothing, and Bi's in Bi₂Se₃ by over half.", "Where the asymmetry is near 1, the signs and Vzz's axis say little.", "The remaining notes are on the crystal's structure and ground state.", "Without spin–orbit coupling, a narrow gap in r²SCAN+rVV10 of a compound of Sb, Te, Hg or Tl can be too wide as well as too narrow.", "With spin–orbit coupling a gap in r²SCAN+rVV10 is usually too narrow, so it needn't be nearer the real one than the gap without."], "caution": "The crystal's structure or ground state is in some doubt; see the notes after the results.", "values": {"sites": {"Sb1": {"isomer_shift_mm_per_s": 0.96, "quadrupole_coupling_mm_per_s": 9.95, "Vzz_1e21_V_per_m2": -22.7, "asymmetry": 0.4, "Vzz_axis": "at 88° to its shortest bond (to Cd)"}, "Sb2": {"isomer_shift_mm_per_s": 0.96, "quadrupole_coupling_mm_per_s": 8.22, "Vzz_1e21_V_per_m2": -18.7, "asymmetry": 0.0, "Vzz_axis": "at 82° to its shortest bond (to Cd)"}, "Sb3": {"isomer_shift_mm_per_s": 1.13, "quadrupole_coupling_mm_per_s": -8.39, "Vzz_1e21_V_per_m2": 19.1, "asymmetry": 0.34, "Vzz_axis": "towards a neighbouring Cd"}, "Sb4": {"isomer_shift_mm_per_s": 0.9, "quadrupole_coupling_mm_per_s": 8.25, "Vzz_1e21_V_per_m2": -18.8, "asymmetry": 0.45, "Vzz_axis": "at 90° to its shortest bond (to Cd)"}, "Sb5": {"isomer_shift_mm_per_s": 0.99, "quadrupole_coupling_mm_per_s": 8.26, "Vzz_1e21_V_per_m2": -18.8, "asymmetry": 0.76, "Vzz_axis": "along b"}, "Sb6": {"isomer_shift_mm_per_s": 0.42, "quadrupole_coupling_mm_per_s": -15.56, "Vzz_1e21_V_per_m2": 35.5, "asymmetry": 0.81, "Vzz_axis": "along a (towards a neighbouring Sb)"}}, "mean_isomer_shift_mm_per_s": 0.9}, "structure": {"cell": {"a": 32.944, "b": 4.776, "c": 12.617, "beta": 109.83}, "sites": [["Sr", "2a", 0, 0, 0], ["Sr", "4i", 0.0189, 0, 0.681], ["Sr", "4i", 0.1138, 0, 0.5062], ["Sr", "4i", 0.1261, 0, 0.0163], ["Sr", "4i", 0.2, 0, 0.343], ["Sr", "4i", 0.2785, 0, 0.1328], ["Cd", "4i", 0.2188, 0, 0.6677], ["Cd", "4i", 0.3998, 0, 0.255], ["Cd", "4i", 0.4527, 0, 0.7547], ["Sb", "4i", 0.0894, 0, 0.2329], ["Sb", "4i", 0.1495, 0, 0.7833], ["Sb", "4i", 0.2951, 0, 0.8646], ["Sb", "4i", 0.3088, 0, 0.4685], ["Sb", "4i", 0.4536, 0, 0.1161], ["Sb", "4i", 0.457, 0, 0.499]], "relaxed_in": "r²SCAN+rVV10", "starting_structure": "a measured one from the Crystallography Open Database"}, "ground_state": {"method": "r²SCAN+rVV10", "program": "dft", "energy_above_hull_meV_per_atom": 0, "magnetic_order": "none"}, "notes_on_the_results": {"notes": ["By Löwdin's projections, Sb1's valence shell holds 1.59 s and 4.20 p electrons, of which the p orbital along the axis of Vzz holds 1.50 electrons, and the two across it 1.35 each on average; Sb3's valence shell holds 1.54 s and 4.11 p electrons, of which the p orbital along the axis of Vzz holds 1.28 electrons, and the two across it 1.41 each on average; Sb6's valence shell holds 1.55 s and 3.85 p electrons, of which the p orbital along the axis of Vzz holds 0.99 electrons, and the two across it 1.43 each on average. These counts move charge from anions to cations, so they compare only between sites with like neighbours, and to about 0.03 electron. In our tests such counts followed large changes of a gradient, but not always those of about 10%. In a few test crystals an s electron was worth about −19 mm/s of shift, and a p electron +1.", "The remaining notes are on the crystal's structure and ground state.", "The ground state's band edges weren't searched for again with spin–orbit coupling, so its gap with that may be too wide."]}, "run_times": {"this_property": ["r²SCAN+rVV10 single point with electric field gradients (29 atoms, 48 k-points): 48 s on 16 vCPUs (AMD EPYC).", "r²SCAN+rVV10 single point (29 atoms, 48 k-points): 79 s on 16 vCPUs (AMD EPYC).", "Together these used 34 vCPU-minutes."]}}